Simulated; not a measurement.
{"fragment": "CH3F", "formula": "CH3F", "face": "tetragonal MoSi₂(112)", "about": "Part of a network of reactions for the thermal atomic layer deposition of MoSi2 on itself. The slab was cut from the crystal at rev-vdW-DF2's lattice (a = 3.215, c = 7.867 Å), and is 8.3 Å thick, with its lowest 57% of atoms held and Si outermost. In rev-vdW-DF2 it had the lowest surface energy of 19 endings of 9 low-index faces that aren't polar, each in its smallest cell, at chemical potentials midway between those of the film's equilibria with its two neighbouring solids. In rev-vdW-DF2's tests of this slab with Cl, CO and an adatom, a finer k-mesh than the energies' moved an energy of adsorption by up to 0.02 eV (1.8%), a wider cell (where the site was the same) by 0.03 eV (2.3%), and more held layers by 0.09 eV (7.4%), where the percentages are of those energies' mean size. Its outer atoms shift off their symmetric places, in patterns that lie within 0.02 eV a cell of one another. The film is taken to be this form of the crystal, though it may grow in another, or be amorphous.", "method": "Plane-wave PAW DFT. rev-vdW-DF2 made the structures and vibrations, from starts that learned potentials proposed, and r²SCAN+rVV10, optB88-vdW and RPBE are single points on those structures. optB88-vdW is close kin to rev-vdW-DF2, so their agreement shows little, and RPBE has no dispersion, so it binds large fragments too weakly. A star marks what is adsorbed. Each fragment is alone in its cell on a clean face, where a film that grows is crowded and rough. Energies are electronic, with no zero-point energy unless they say so. The slab is Mo24Si60, with its lowest 48 atoms held, in a cell of 1.24 nm² by 25 Å, with a dipole correction. Its k-mesh is 2×2 shifted for structures and 3×3 for energies, which are extrapolated from a Gaussian smearing of 0.2 eV. Each energy had a search for lower electronic states. rev-vdW-DF2's also tested for a magnet, and the other methods have spin only where it found one. Free molecules and solids were relaxed in rev-vdW-DF2 too, in cells and meshes of their own, and each method has one cutoff for them and the slab. Atoms count as bonded within 1.22 times the sum of their covalent radii plus 0.1 Å, and hollows of different stacking aren't told apart. Wavenumbers are with the slab held still, so by the reduced mass the stretch of a bond to one of its atoms is too low, by up to about half where that atom is much the lighter.", "search": "The learned potential PET-MAD relaxed 40 starts, which were made by docking it at random sites. It then tried 16 changes to the lowest. Another learned potential relaxed 96 more starts. DFT relaxed 5 of the proposed structures.", "known_errors": ["Against 9 binding energies of H, O and small molecules on Ru, Rh and Ir, derived from measurements, the mean absolute error was 0.33 eV (29% of the mean size) in rev-vdW-DF2, 0.49 (43%) in r²SCAN+rVV10, 0.33 (29%) in optB88-vdW and 0.29 (25%) in RPBE. In rev-vdW-DF2, all of them were too strong. RPBE's error is mostly that of NH₃ and two alkanes, which it binds too weakly or not at all. In rev-vdW-DF2, 7 differences between them of over 0.2 eV (0.61 on average) were 25% off, and 100% had the right sign. So rev-vdW-DF2 missed our pass mark (0.2 eV and 25%, with differences under 50% off and 85% right in sign). Trends between faces are barely tested. No measured case had a halogen, a precursor or a large ligand, or was on Mo or a compound.", "A random 75 early fragments were searched again, about three times as hard and from another seed. In rev-vdW-DF2 that found a state over 0.1 eV lower (3% of a mean formation energy) in 6 of them, by at most 0.8 eV. The larger ones among them had had about 50 to 65 starts on PET-MAD, where later ones have 112."], "adsorption_energy_eV": {"reaction": "CH3F(g) → CH3F*", "rev-vdW-DF2": -0.22, "r²SCAN+rVV10": -0.25, "optB88-vdW": -0.26, "RPBE": 0.07, "range": "0.33 eV, 165% of their mean size (0.04 eV without RPBE)", "signs": "differ, but only by RPBE's"}, "formation_energy_eV": {"reaction": "CH4(g) + HF(g) → CH3F* + H2(g)", "rev-vdW-DF2": 0.89, "r²SCAN+rVV10": 0.95, "optB88-vdW": 0.81, "RPBE": 1.28, "range": "0.47 eV, 48% of their mean size (0.14 eV without RPBE)", "signs": "agree"}, "desorption": {"about": "Whole, by detailed balance with an ideal gas, assuming that every collision sticks with no barrier, on 15 sites a nm². It may react sooner. The adsorbate's atoms vibrate harmonically on a rigid slab, with imaginary modes and those under 50 cm⁻¹ raised to that, which understates the entropy of what is loosely bound.", "°C": [200, 300, 400], "rev-vdW-DF2_zero_point_change_on_adsorbing_eV": 0.02, "free_energy_of_adsorption_at_10_Pa_eV": {"rev-vdW-DF2": [0.75, 0.94, 1.13], "r²SCAN+rVV10": [0.72, 0.91, 1.1], "optB88-vdW": [0.71, 0.9, 1.09]}, "log10_rate_constant_per_s": {"rev-vdW-DF2": [12.2, 12.4, 12.5], "r²SCAN+rVV10": [11.9, 12.1, 12.3], "optB88-vdW": [11.7, 12.0, 12.2], "range": [0.5, 0.4, 0.3]}, "unbound_at_this_structure_or_too_weakly_bound_for_a_rate_in": ["RPBE"]}, "in_rev-vdW-DF2": {"bonded": "no bond to the slab", "bonds_to_the_slab_Å": "none, and the nearest contact is 2.89 Å", "own_bonds_Å": {"C1–H2": 1.1, "C1–H3": 1.1, "C1–H4": 1.1, "C1–F5": 1.41}, "bader_charge_e": -0.04, "bader_charges_e": {"C1": 0.53, "H2": 0.03, "H3": 0.03, "H4": 0.03, "F5": -0.65}, "work_function_eV": {"clean": 4.58, "with_it": 4.39}, "largest_move_of_a_slab_atom_Å": 0.03, "wavenumbers_cm-1": "20 38 62 67 73 102 974 1147 1150 1422 1433 1435 2937 3021 3037", "structure_Å": "C1 0.00 0.00 2.92; H2 0.12 1.07 2.72; H3 0.62 -0.59 2.23; H4 0.25 -0.23 3.96; F5 -1.35 -0.34 2.71"}, "run_times": ["a search for a fragment's poses with the learned potential PET-MAD (89 atoms): 252 s on 16 vCPUs (AMD EPYC).", "relaxations with a learned potential, and not DFT (89 atoms): 10 s on one shared H100.", "rev-vdW-DF2 relaxation of a slab, 6 runs (84 to 89 atoms): 23 to 317 s each on 16 vCPUs (AMD EPYC).", "rev-vdW-DF2 single point on a slab, with a search for lower electronic states, 3 runs (84 to 89 atoms): 16 to 381 s each on 16 vCPUs (AMD EPYC).", "r²SCAN+rVV10 single point on a slab, with a search for lower electronic states, 2 runs (84 to 89 atoms): 92 to 160 s each on 16 vCPUs (AMD EPYC).", "optB88-vdW single point on a slab, with a search for lower electronic states, 2 runs (84 to 89 atoms): 29 to 47 s each on 16 vCPUs (AMD EPYC).", "RPBE single point on a slab, with a search for lower electronic states, 2 runs (84 to 89 atoms): 41 to 86 s each on 16 vCPUs (AMD EPYC, Intel Xeon).", "rev-vdW-DF2 force constants of an adsorbate by finite differences in the DFT code (89 atoms): 483 s on 16 vCPUs (AMD EPYC)."]}